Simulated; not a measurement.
{"capacitor": "A film of tetragonal (P4mm) KNbO₃ (001), 17 cation planes thick, ending in KO, at the polar bulk's lattice, between Au(001) electrodes", "model": "It's a periodic stack at 0 K, which starts as one domain with abrupt, coherent interfaces, though the search may move their outermost anions. One slab of the electrode joins the film's top to the next image's bottom, which shorts the capacitor. The cell's area is 15.8 Å², each plane has 1 of the film's cations, and the electrodes are strained onto it. All but three planes at each face of the film move sideways as one, so in its middle the octahedra can't tilt, nor the film polarise in its plane. Each electrode is centred on the fourfold axis of a simple perovskite's cell, and the stack is held to whatever symmetry it has.", "method": "Plane-wave PAW DFT in VASP 6.6.1 at 520 eV, with 6 irreducible k-points, Gaussian smearing of 0.15 eV and no spin. For each face the learned potential PET-MAD proposed structures, from the registries that keep a simple perovskite's fourfold axis, at one orientation of the electrode. Where it found several low ones, they were ranked by three DFT steps each, in a film of 9 cation planes whose middle was held as in the bulk. The whole stack's atoms and its third cell vector were then relaxed in r²SCAN+rVV10, with PET-MAD proposing the steps. Every other method is a single point on that structure. A barrier is the distance from the Fermi level to the film's band edge, extrapolated to its outermost cations along the straight line of the electrostatic potential at its middle's atoms, whose slope is the field. In a polar (001) fluorite that line is fitted with a tail from each face, which falls to 31% a plane, so its field is the one that the middle would have without the faces' distortions. r²SCAN+rVV10's edges are those of a crystal that repeats the film's middle, on a Γ-centred mesh and without spin–orbit coupling. Each other method's edges are those, moved by its difference from r²SCAN+rVV10 in the bulk. r²SCAN+rVV10, PBEsol, LDA and RPBE, whose gaps are too small, are each self-consistent in the whole stack, as is TASK, whose gap is wider. The values with HSE06's edges keep r²SCAN+rVV10's potential and Fermi level in the stack. The polarisation is the Berry phase of the crystal that repeats the middle, and the displacement field adds the electrons' response to the film's field, by PBEsol's optical permittivity. A layer's offset is null where it lacks a fifth or more of the bulk's anions. A contact is a pair within 1.2 times the sum of its covalent radii, and isn't a bond where anions lie between two metals.", "known_errors": "These ideal interfaces miss our marks against measured ones, which are rough, oxidised and full of defects. Our 52 barriers with HSE06's edges are a mean of 0.6 eV (28%) off, counting three that we couldn't calculate as wholly wrong, and their changes between electrodes 0.47 eV (94%), with 71% of signs right. In GaN the Fermi level always came out too near the valence band, by up to 1.2 eV. In our own tests, HSE06 in the whole stack differed from its edges alone by a mean of 0.15 eV, and by up to 0.7 (25%). An electrode twice as thick moved two stacks' barriers by up to 0.07 eV (3%), and Quantum ESPRESSO matched VASP's PBEsol barriers to a mean of 0.01 eV (under 1%). The barriers' changes on switching also miss our mark. Eight are a mean of 0.7 eV (130%) from measured ones, which is worse than guessing no change. SrRuO₃'s screening length on BaTiO₃ is 2.1 and 3.4 times two measured ones. An electrode twice as thick moved two stacks' changes by 0.05 eV (14 and 10%). Faces of nearly the same energy can have very different barriers, and the search can miss a lower one. Between HfO₂, Hf₀.₅Zr₀.₅O₂ and ZrO₂ on one electrode, beyond the usual shift between those films, 30% of the barriers differed by over 0.25 eV (14% of their mean), and the worst by 2.5 eV, which can reverse the change on switching. So such a difference may come from the face that was found, and not from the film or electrode.", "numerical_checks": "The relaxation took 20 DFT points, and left a largest force of 0.021 eV/Å. A single point with spin ended with no moment over 0.05 µB. A finer k-mesh moves PBEsol's barriers by up to 0.052 eV (3.4% of its gap), and the voltage across the film from -0.334 to -0.309 V (by 8%).", "doubts": ["Some of these results are doubtful; see the notes after them."], "the_film's_bulk": {"lattice": "stress-free", "atoms_in_its_cell": 5, "that_cell's_r²SCAN+rVV10_edges_A": [3.97, 3.97, 4.063], "angles_deg": [90.0, 90.0, 90.0], "gaps_eV": {"r²SCAN+rVV10": 1.98, "PBEsol": 1.55, "LDA": 1.53, "RPBE": 1.64, "TASK": 2.44, "HSE06": 2.91}, "the_polar_phase's_r²SCAN+rVV10_polarisation_across_the_film_uC_per_cm2": 37.8, "its_PBEsol_optical_permittivity": 5.02}, "the_electrodes": {"crystal": "fcc Au", "face": "Au(001)", "r²SCAN+rVV10_bulk_a_b_c_A": [4.112, 4.112, 4.112], "principal_strains_to_fit_the_film_percent": [-3.5, -3.5], "atomic_planes": 5, "atoms_in_its_first_plane": {"Au": 2}}, "on_switching": {"about": "The downward state is the upward one inverted. Each electrode keeps one registry in both polarities, but its bonding can change. The effective screening length is ε₀ times the barrier's change over the displacement field's, and is negative where that bonding outweighs the imperfect screening.", "either_electrode": {"electron_barrier_with_the_polarisation_pointing_away_less_towards_it_eV": {"r²SCAN+rVV10": 0.42, "PBEsol": 0.33, "LDA": 0.36, "RPBE": 0.35, "TASK": 0.45, "the_methods_agree_in_sign": "yes", "PBEsol_on_a_finer_k-mesh": 0.31}, "r²SCAN+rVV10_effective_screening_length_A": 0.06}}, "polarised_upwards": {"outcome": "It stays polar, with 85% of the bulk's polarisation across its middle.", "between_the_outermost_cation_planes_A": 31.93, "barriers_at_the_bottom_and_top_eV": {"HSE06's edges on r²SCAN+rVV10's line-up": {"for_electrons": [2.08, 1.65], "for_holes": [0.83, 1.26]}, "r²SCAN+rVV10": {"for_electrons": [1.85, 1.43], "for_holes": [0.13, 0.55]}, "PBEsol": {"for_electrons": [1.47, 1.14], "for_holes": [0.07, 0.41]}, "LDA": {"for_electrons": [1.46, 1.1], "for_holes": [0.07, 0.43]}, "RPBE": {"for_electrons": [1.56, 1.21], "for_holes": [0.08, 0.43]}, "TASK": {"for_electrons": [2.23, 1.78], "for_holes": [0.21, 0.66]}, "PBEsol_on_a_finer_k-mesh": {"for_electrons": [1.42, 1.11], "for_holes": [0.13, 0.43]}}, "upward_field_in_the_film_MV_per_cm": {"r²SCAN+rVV10": -1.3, "PBEsol": -1.0, "LDA": -1.1, "RPBE": -1.1, "TASK": -1.4}, "r²SCAN+rVV10_in_the_middle": {"upward_polarisation_of_its_structure_at_no_field_uC_per_cm2": 32.1, "upward_displacement_field_uC_per_cm2": 31.5, "strain_across_the_film_percent": -0.6}, "r²SCAN+rVV10_cation_planes_from_the_bottom": {"height_A": [0.0, 1.85, 3.84, 5.9, 7.85, 9.93, 11.89, 13.97, 15.93, 18.01, 19.96, 22.05, 24.0, 26.09, 28.03, 30.14, 31.93], "cations'_offset_above_their_layer's_anions_A": [0.27, 0.09, 0.1, 0.13, 0.08, 0.13, 0.08, 0.13, 0.08, 0.13, 0.08, 0.13, 0.08, 0.14, 0.07, 0.15, -0.08], "that_offset_in_the_bulk_A": [0.11, 0.16, 0.11, 0.16, 0.11, 0.16, 0.11, 0.16, 0.11, 0.16, 0.11, 0.16, 0.11, 0.16, 0.11, 0.16, 0.11], "states_at_the_Fermi_level_per_eV_and_cation": [0.01, 0.0096, 0.00034, 0.0014, 5.6e-05, 0.00021, 1.1e-05, 2.9e-05, 1.9e-06, 1.8e-05, 4.3e-07, 0.00014, 1.2e-06, 0.0012, 2.4e-05, 0.012, 0.0072], "cations'_mean_Bader_charge_e": [0.81, 2.85, 0.83, 2.86, 0.83, 2.86, 0.83, 2.86, 0.83, 2.86, 0.83, 2.86, 0.83, 2.86, 0.83, 2.84, 0.82]}, "r²SCAN+rVV10_interfaces": {"bottom": {"outermost_cations_to_the_electrode's_first_plane_A": 2.63, "that_plane's_buckling_A": 0.61, "outermost_non-metals'_heights_beyond_those_cations_A": {"O": [0.27]}, "contacts_from_the_film_to_the_electrode": [{"pair": "O–Au", "per_nm2": 6.3, "shortest_and_mean_A": [2.06, 2.06]}, {"pair": "K–Au", "per_nm2": 31.7, "shortest_and_mean_A": [2.94, 3.5]}], "Bader_charge_of_the_electrode's_nearer_half_e_per_nm2": 1.41, "outermost_non-metals'_mean_Bader_charges_e": {"O": -1.08}, "search": "PET-MAD relaxed 4 structures, and DFT tried 2. In J/m² over the chosen one, as the mean of both polarities, they had 0.00, 0.23 in r²SCAN+rVV10, roughly, and 0.00, 0.29 on PET-MAD."}, "top": {"outermost_cations_to_the_electrode's_first_plane_A": 2.78, "that_plane's_buckling_A": 0.38, "outermost_non-metals'_heights_beyond_those_cations_A": {"O": [0.08]}, "contacts_from_the_film_to_the_electrode": [{"pair": "K–Au", "per_nm2": 31.7, "shortest_and_mean_A": [2.97, 3.65]}], "Bader_charge_of_the_electrode's_nearer_half_e_per_nm2": 0.4, "outermost_non-metals'_mean_Bader_charges_e": {"O": -1.14}, "search": "PET-MAD relaxed 4 structures, and DFT tried 2. In J/m² over the chosen one, as the mean of both polarities, they had 0.00, 0.23 in r²SCAN+rVV10, roughly, and 0.00, 0.29 on PET-MAD."}}, "r²SCAN+rVV10_structure": {"formula": "K9O25Nb8Au10", "cell_A": [[3.97, 0.0, 0.0], [0.0, 3.97, 0.0], [0.0, 0.0, 46.113]], "atoms_x_y_z_A": "Au 1.98 0.00 -4.89; Au 0.00 1.98 -4.89; Au 0.00 0.00 -2.94; Au 1.98 1.98 -2.33; O 1.98 1.98 -0.27; K 0.00 0.00 0.00; O 1.98 0.00 1.77; O 0.00 1.98 1.77; Nb 1.98 1.98 1.85; O 1.98 1.98 3.74; K 0.00 0.00 3.84; O 1.98 0.00 5.76; O 0.00 1.98 5.76; Nb 1.98 1.98 5.90; O 1.98 1.98 7.77; K 0.00 0.00 7.85; O 1.98 0.00 9.80; O 0.00 1.98 9.80; Nb 1.98 1.98 9.93; O 1.98 1.98 11.81; K 0.00 0.00 11.89; O 1.98 0.00 13.83; O 0.00 1.98 13.83; Nb 1.98 1.98 13.97; O 1.98 1.98 15.84; K 0.00 0.00 15.93; O 1.98 0.00 17.87; O 0.00 1.98 17.87; Nb 1.98 1.98 18.01; O 1.98 1.98 19.88; K 0.00 0.00 19.96; O 1.98 0.00 21.91; O 0.00 1.98 21.91; Nb 1.98 1.98 22.05; O 1.98 1.98 23.92; K 0.00 0.00 24.00; O 1.98 0.00 25.95; O 0.00 1.98 25.95; Nb 1.98 1.98 26.09; O 1.98 1.98 27.96; K 0.00 0.00 28.03; O 1.98 0.00 30.00; O 0.00 1.98 30.00; Nb 1.98 1.98 30.14; K 0.00 0.00 31.93; O 1.98 1.98 32.01; Au 1.98 1.98 34.52; Au 0.00 0.00 34.90; Au 1.98 0.00 36.91; Au 0.00 1.98 36.91; Au 1.98 1.98 39.06; Au 0.00 0.00 39.07"}}, "notes_on_the_results": {"doubts": ["In this stack, in r²SCAN+rVV10 a band edge at a face is within 0.3 eV of the Fermi level or past it, so carriers may spill into the film and screen it more than they would with the true gap."]}, "run_times": ["r²SCAN+rVV10 relaxation of the film's bulk crystal in VASP (5 atoms): 540 s on 32 vCPUs (AMD EPYC).", "r²SCAN+rVV10, PBEsol, LDA, RPBE, TASK band edges of the film's bulk crystal in VASP (5 atoms): 44 s on 32 vCPUs (AMD EPYC).", "HSE06 band edges of the film's bulk crystal in VASP (5 atoms): 736 s on 32 vCPUs (AMD EPYC).", "r²SCAN+rVV10 Berry phases and PBEsol optical permittivity of the film's bulk crystal in VASP (5 atoms): 486 s on 32 vCPUs (AMD EPYC).", "r²SCAN+rVV10 relaxation of an electrode's bulk crystal in VASP (4 atoms): 206 s on 16 vCPUs (AMD EPYC).", "search for an interface's structure with the learned potential PET-MAD, 2 runs (27 atoms): 21 to 70 s each on 8 vCPUs (AMD EPYC).", "first relaxation of a capacitor with the learned potential PET-MAD, 3 runs (32 to 52 atoms): 18 to 32 s each on 8 vCPUs (AMD EPYC, Intel Xeon).", "r²SCAN+rVV10 relaxation of a capacitor in VASP, with steps from PET-MAD, 5 runs (32 to 52 atoms): 634 to 3,221 s each on 32 vCPUs (AMD EPYC, Intel Xeon).", "r²SCAN+rVV10 single point of a capacitor in VASP, with Bader charges by critic2 (52 atoms): 657 s on 32 vCPUs (AMD EPYC).", "PBEsol, LDA, RPBE single points of a capacitor in VASP (52 atoms): 287 s on 32 vCPUs (AMD EPYC).", "PBEsol single point of a capacitor in VASP (52 atoms): 228 s on 32 vCPUs (AMD EPYC).", "r²SCAN+rVV10 single point of a capacitor with spin in VASP (52 atoms): 1,045 s on 32 vCPUs (AMD EPYC).", "TASK single point of a capacitor in VASP (52 atoms): 374 s on 32 vCPUs (AMD EPYC).", "r²SCAN+rVV10 band edges and Berry phase of a crystal that repeats the film's middle in VASP (5 atoms): 110 s on 32 vCPUs (AMD EPYC)."]}